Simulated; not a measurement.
{"formula": "CaHf8S16", "space_group": "P-3m1", "property": "relaxed structure and formation energy", "method": {"name": "r²SCAN+rVV10", "program": "dft", "known_error": "On layered crystals in our tests, it missed measured formation enthalpies by 0.08 eV per atom and volumes by 1.9% on average. Its competing phases and elements may have used any of our builds. Put on one zero, their energies agreed within 0.13 meV per atom in nine of ten, but about one magnetic run in fifty ended in another state."}, "notes": ["A learned potential took the relaxation's first steps, and DFT finished it. No distortion of lower symmetry was looked for, except any that an order of spins or orbitals brings, so the crystal may be unstable against one.", "The values with spin–orbit coupling rest on a further run, with no atom moved. All the others leave it out.", "The hull is built from a list of measured and predicted phases of these elements, in the same method. Most of those were relaxed by a learned potential and then loosely by DFT, which in a few left the potential's cell as it was.", "In our tests the cohesive energies of 22 transition metals missed by 0.4 eV per atom on average, and a compound carries its elements' errors in proportion.", "The states at the Fermi level are averaged over about 0.1 eV.", "A label such as Hf1 counts that element's sites, in the structure's order.", "The formation energy is relative to fcc Ca, hcp Hf and orthorhombic S₈.", "Our list of phases has no other structure of this formula, so none was compared."], "values": {"formation_energy_eV_per_atom": -1.852, "energy_above_hull_meV_per_atom": 7, "cohesive_energy_eV_per_atom": 6.05, "band_gap_eV": 0.0, "states_at_fermi_level_per_eV_per_atom": 0.34, "unenhanced_sommerfeld_coefficient_mJ_per_K2_per_mol_of_atoms": 0.81, "density_g_per_cm3": 5.76, "volume_Å3_per_atom": 22.83, "magnetic_order": "none", "formation_energy_with_spin_orbit_eV_per_atom": -1.849, "band_gap_with_spin_orbit_eV": 0.0, "states_at_fermi_level_with_spin_orbit_per_eV_per_atom": 0.34, "dimensions_of_bonding": 2, "is_polar": false, "nearest_neighbours_Å": {"Hf–S": 2.5, "Ca–S": 2.81}, "neighbours": {"Ca": "6 S at 2.81 Å [CaS₆ octahedron, angles 79 to 101°]", "Hf1 and Hf2": "6 S at 2.50 to 2.61 Å [HfS₆ octahedron, angles 86 to 94°]", "S1, S2 and S4": "3 Hf at 2.50 to 2.54 Å", "S3": "3 Hf (2 at 2.57 and 1 at 2.61 Å) and 1 Ca at 2.81 Å"}, "shortest_distances_of_other_pairs_Å": {"Ca–Hf": 3.51, "Hf–Hf": 3.57}, "lowest_mixture_of_other_formulas": [{"formula": "CaHf4S8", "space_group": "R-3m", "share_of_atoms": 0.52, "formation_energy_eV_per_atom": -1.907, "structure_is_by_analogy": true}, {"formula": "HfS2", "space_group": "P-3m1", "share_of_atoms": 0.48, "formation_energy_eV_per_atom": -1.806, "structure_is_from": "the Materials Project"}], "energy_above_that_mixture_meV_per_atom": 7}, "structure": {"cell": {"a": 7.214, "c": 12.666}, "sites": [["Ca", "1a", 0, 0, 0], ["Hf", "2c", 0, 0, 0.2773], ["Hf", "6i", 0.4981, 0.5019, 0.2664], ["S", "2d", "1/3", "2/3", 0.1485], ["S", "2d", "1/3", "2/3", 0.6222], ["S", "6i", 0.1649, 0.8351, 0.8496], ["S", "6i", 0.1688, 0.8312, 0.3834]], "relaxed_in": "r²SCAN+rVV10", "before_relaxation": {"source": "a guess, made by putting other elements into another crystal's structure, and relaxing or resizing it with learned potentials", "space_group": "P-3m1", "cell": {"a": 7.269, "c": 13.132}, "sites": [["Ca", "1a", 0, 0, 0], ["Hf", "2c", 0, 0, 0.2701], ["Hf", "6i", 0.4978, 0.5022, 0.2578], ["S", "2d", "1/3", "2/3", 0.1452], ["S", "2d", "1/3", "2/3", 0.6369], ["S", "6i", 0.1634, 0.8366, 0.8526], ["S", "6i", 0.1694, 0.8306, 0.3704]]}}, "notes_on_the_results": {"notes": ["Through its 6 S, Ca shares faces with 2 Hf, and corners with 12 Hf. Through its 6 S, Hf1 shares a face with 1 Ca, and edges with 6 Hf. Through its 6 S, Hf2 shares edges with 6 Hf, and corners with 2 Ca.", "The strongest bonds, judged by their lengths, form layers, and the shortest contact between those is S–S at 3.63 Å.", "No lower state came from starting with parallel spins.", "Its Fermi level lies about 0.4 eV above a gap of about 1.4 eV, with 2 electrons between them for every 25 atoms."]}, "run_times": {"relaxation_and_ground_state": ["The learned potential PET-MAD, first guess at the structure, which DFT may not use (25 atoms): 14 s on 4 vCPUs (AMD EPYC).", "r²SCAN+rVV10 single point, 4 runs (25 atoms): from 10 s (75 k-points, spin-polarised, light settings) to 21 s (36 k-points, spin-polarised) on 16 vCPUs, summing to 55 s.", "r²SCAN+rVV10 relaxation, 2 runs (25 atoms): 34 s (196 k-points, 2 steps) and 38 s (75 k-points, 7 steps) on 16 vCPUs (Intel Xeon).", "r²SCAN+rVV10 single point with band energies (25 atoms, 144 k-points, bands at 68 k-points): 60 s on 16 vCPUs (Intel Xeon).", "r²SCAN+rVV10 single point with density of states (25 atoms, 36 k-points, 288-point k-mesh for the density of states): 36 s on 16 vCPUs (Intel Xeon).", "r²SCAN+rVV10+SOC single point with density of states (25 atoms, 36 k-points, 288-point k-mesh for the density of states): 36 s on 16 vCPUs (AMD EPYC).", "Together these used 70 vCPU-minutes."]}}